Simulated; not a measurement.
{"formula": "CsNa5Sb2", "space_group": "Immm", "property": "Mössbauer parameters", "of": {"nucleus": "121Sb"}, "method": {"name": "r²SCAN+rVV10", "program": "dft", "known_error": "In our tests its isomer shifts missed 16 measured ones by 0.5 mm/s on average, and its quadrupole couplings missed 83 measured ones of various elements, three of them Sb's, by 10% in the median."}, "notes": ["The parameters are for atoms at rest. Velocities are for the γ ray of 37.13 keV. The coupling is eQVzz, for the ground level's tabulated quadrupole moment Q of −543 mb (Stone, IAEA, INDC(NDS)-0833, 2021).", "The isomer shift is against InSb, from the density at the nucleus by a straight line that is fitted to the measured shifts of 16 sites. In our tests that line put InSb itself at +0.47 mm/s, and not at zero. How well it ranks similar crystals hasn't been tested.", "Spin–orbit coupling is left out, which can move the gradients at and beside Sb. In our tests it moved some heavy elements' by next to nothing, and Bi's in Bi₂Se₃ by over half.", "The remaining notes are on the crystal's structure and ground state.", "With spin–orbit coupling a gap in r²SCAN+rVV10 is usually too narrow, so it needn't be nearer the real one than the gap without."], "caution": "The crystal's structure or ground state is in some doubt; see the notes after the results.", "structure": {"cell": {"a": 5.303, "b": 9.389, "c": 12.23}, "sites": [["Cs", "2a", 0, 0, 0], ["Na", "2d", 0.5, 0, 0.5], ["Na", "8l", 0, 0.1751, 0.3026], ["Sb", "4j", 0.5, 0, 0.2557]], "relaxed_in": "r²SCAN+rVV10", "starting_structure": "a calculated one from the Alexandria database"}, "values": {"sites": {"Sb": {"isomer_shift_mm_per_s": 0.95, "quadrupole_coupling_mm_per_s": -2.75, "Vzz_1e21_V_per_m2": 6.26, "asymmetry": 0.68, "Vzz_axis": "along c (towards a neighbouring Na)"}}}, "ground_state": {"method": "r²SCAN+rVV10", "program": "dft", "energy_above_hull_meV_per_atom": 48, "magnetic_order": "none"}, "notes_on_the_results": {"notes": ["By Löwdin's projections, Sb's valence shell holds 1.73 s and 4.61 p electrons, of which the p orbital along the axis of Vzz holds 1.50 electrons, and the two across it 1.56 each on average. These counts move charge from anions to cations, so they compare only between sites with like neighbours, and to about 0.03 electron. In our tests an imbalance of under 0.2 electron followed the gradient poorly. In a few test crystals an s electron was worth about −19 mm/s of shift, and a p electron +1.", "The remaining notes are on the crystal's structure and ground state.", "In r²SCAN+rVV10, a gap as narrow as this crystal's is often half the real one, or less."]}, "run_times": {"this_property": ["r²SCAN+rVV10 single point with electric field gradients (8 atoms, 135 k-points): 25 s on 4 vCPUs (Intel Xeon).", "r²SCAN+rVV10 single point (8 atoms, 135 k-points): 31 s on 4 vCPUs (Intel Xeon).", "Together these used 3.7 vCPU-minutes."]}}